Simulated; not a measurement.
{"formula": "MgRu2Al2", "space_group": "P4/mbm", "property": "Mössbauer parameters", "of": {"nucleus": "99Ru"}, "method": {"name": "r²SCAN", "program": "dft", "known_error": "In our tests its isomer shifts missed 11 measured ones by 0.06 mm/s on average, of a range of 1.9."}, "notes": ["The parameters are for atoms at rest. Velocities are for the γ ray of 89.4 keV. The coupling is eQVzz, for the excited level's tabulated quadrupole moment Q of +231 mb (Stone, IAEA, INDC(NDS)-0833, 2021).", "The isomer shift is against Ru metal, from the density at the nucleus by a straight line that is fitted to the measured shifts of 11 sites. Four of those are complex ions, which we calculated in salts of our own choice. We haven't compared this nucleus's calculated couplings with measured ones."], "values": {"sites": {"Ru": {"isomer_shift_mm_per_s": -0.54, "quadrupole_coupling_mm_per_s": -0.54, "Vzz_1e21_V_per_m2": -6.92, "asymmetry": 0.01, "Vzz_axis": "along c"}}}, "structure": {"cell": {"a": 6.917, "c": 3.047}, "sites": [["Mg", "2a", 0, 0, 0], ["Ru", "4h", 0.1617, 0.6617, 0.5], ["Al", "4g", 0.3676, 0.8676, 0]], "relaxed_in": "r²SCAN", "starting_structure": "a calculated one from the Alexandria database"}, "ground_state": {"method": "r²SCAN", "program": "dft", "energy_above_hull_meV_per_atom": 82, "magnetic_order": "none"}, "notes_on_the_results": {"notes": ["By Löwdin's projections, Ru's d orbitals hold 7.79 electrons, and dxy + dx²−y² − (dxz + dyz)/2 − dz² is +0.24, with z along the axis of Vzz. These counts move charge from anions to cations, so they compare only between sites with like neighbours, and to about 0.03 electron. A positive imbalance makes Vzz more positive, but uneven p orbitals, which aren't counted, often outweigh it."]}, "run_times": {"this_property": ["r²SCAN single point with electric field gradients (10 atoms, 2,592 k-points): 14 s on 16 vCPUs (AMD EPYC).", "r²SCAN single point with electric field gradients (10 atoms, 1,274 k-points): 14 s on 4 vCPUs (AMD EPYC).", "r²SCAN single point (10 atoms, 550 k-points): 14 s on 4 vCPUs (AMD EPYC).", "Together these used 5.6 vCPU-minutes."]}}